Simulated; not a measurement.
{"reaction": "[MoOF₅(OH)]²⁻ + e⁻ ⇌ [MoOF₅(OH)]³⁻", "what": "Reduction of Mo(VI) with 5 × fluoride, at a net charge of −2, to Mo(V), with no proton", "ligand": {"name": "fluoride", "as_a_neutral_molecule": "HF", "SMILES_without_its_movable_protons,_and_with_its_donors_numbered": "[F-:1]"}, "about": "An equilibrium in water at 25 °C and infinite dilution, of the sort that decides what wet etches, cleans and polishes dissolve and keep in solution. A complex here has one central atom, and is given in its lowest form found, with whatever number of bound waters that has. Ions and ligands are crossed to fill series, so many of these species would really precipitate, polymerise or react further, or form too slowly to be seen, and none of that is considered.", "series": ["Reduction of M(VI) with 5 × fluoride, at a net charge of −2, to M(V), with no proton", "Reduction of Mo(VI) with 5 × L, at a net charge of −2, to Mo(V), with no proton", "Reduction of Mo(VI) with n × fluoride, at a net charge of −2, to Mo(V), with no proton", "Reduction of Mo(VI) with 5 × fluoride, at a net charge of q, to Mo(V), with no proton"], "method": {"solvent": "There are two models of the water, both inside a continuum. The fuller one gives each solute 12 explicit outer waters, beyond any that are bound to its centre. The other has no outer waters. The continuum has no hydrogen bonds, and hydrates small or highly charged ions too weakly, so without outer waters a reaction that neutralises charge is often too favourable by many powers of ten.", "structures": "The learned potential OrbMol-v2, with a cheap continuum and corrections from DFT, searched the number of bound waters, the donors, the protons' places, the shape and the conformation. The lowest forms were then relaxed in B3LYP-D4 by PySCF, in C-PCM water with SMD's radii, with def2-SVP on H to F, def2-TZVP on heavier atoms (less the main groups' f functions), and diffuse functions on N, chalcogens and halogens. They were ranked by their free energy in ωB97M-V, the main method, less 8 kJ/mol for each bound water, which is our estimate of its gain from outer waters. The lowest was given outer waters, as were any close second and any likely form with one or two more bound waters, which may last only among outer ones. The lowest of those was then taken, by that method and the potential's vibrations, or by DFT's own where those were in doubt. It's used in every method. The model with no outer waters uses the form from which that cluster was begun, which needn't be its own lowest. Except under its clusters, a species is described below as it is with no outer waters.", "outer_waters": "The learned potential searched about 250 arrangements of the outer waters on that form, and B3LYP-D4 relaxed the whole of the likeliest cluster in which the solute keeps its protons and ligands. Its vibrations are from one-sided differences of DFT's forces, less the potential's estimate of their anharmonic error. A solute X has the chemical potential of X(H₂O)₁₂, less that of (H₂O)₁₂ at a twelfth of the liquid's concentration. One minimum so stands for the liquid's many arrangements. Bound waters may come off as it relaxes, which leaves more than 12 outer ones, and those further ones are subtracted at water's own chemical potential. The solute's conformation isn't searched again among the waters, so it may keep an inner hydrogen bond that they would really open. A free ligand, or an ion with only water's ligands, usually has the mean of two or three independent searches. Any CCSD(T) value with outer waters is ωB97M-V's, plus what CCSD(T) changes in the reaction without them, in which each proton is for this counted as H₃O⁺ less H₂O. There is none if a species has another form among the waters.", "free_energies": "All methods share the terms for nuclear motion: a rigid rotor with B3LYP-D4's unscaled harmonic vibrations, from differences of its forces, with Grimme's free-rotor entropy for modes under about 100 cm⁻¹. Small imaginary wavenumbers, which waters' nearly free turns often give, count as real. The terms include the spin's multiplicity and the symmetry number, which for a complex and its clusters is that of its donors on the nearest ideal polyhedron, halved if it's chiral and its ligand isn't. A linear complex has the whole molecule's, if that is larger. Other forms, conformers and orbital degeneracy aren't counted. Solutes are at 1 mol/L, and water is the pure liquid.", "stand_ins": "So it searched again, with a closed-shell element standing in for the centre, for the forms and outer waters of [MoOF₅(OH)]²⁻, and for the forms and outer waters of [MoOF₅(OH)]³⁻. DFT relaxed both results with the real element, and the second was taken if it was clearly lower or a new form.", "further_searches": "The outer waters of [MoOF₅(OH)]²⁻ were searched three more times than usual, since its first result was in doubt, and it has the mean of the clusters that are given below.", "energies": "Final energies are single points by PySCF, in the def2-TZVPD basis with density fitting, in SMD's continuum of water at 25 °C, with SMD18's radii for Br and I and at least 2 Å for each metal. Elements past Kr have def2's scalar-relativistic core potentials, and there is no other relativity, no spin–orbit coupling and no counterpoise correction. The second continuum is C-PCM, with 1.2 times the van der Waals radii (1.32 Å for H, and at least 2.4 Å for metals) and no surface tensions. The values in a vacuum are on the same structures. There most ions with two or more negative charges don't bind their last electrons, which only the basis holds in. Open shells are unrestricted. Several fillings of the centre's open shell were tried where its levels lie close.", "water": "With outer waters, a water molecule's chemical potential is the step from (H₂O)₁₂ to (H₂O)₁₃, by the means of about 16 searches of each. Without them, it's that of one molecule in the continuum, at 55.34 mol/L.", "protons": "With outer waters, the proton's chemical potential is calculated, as the step from (H₂O)₁₂ to H⁺(H₂O)₁₂. Without them it isn't calculated: its hydration free energy is −1112.5 kJ/mol, which Tissandier and colleagues derived from measurements (as given by Kelly, Cramer and Truhlar, J. Phys. Chem. B 111, 408).", "electrons": "The electron is at the standard hydrogen electrode, with H₂ gas at 1 bar calculated in the same method.", "properties": "Charges, spins and Wiberg's bond orders are of ωB97M-V's orbitals in SMD, in intrinsic atomic orbitals that are built on the free atoms' Hartree–Fock orbitals. The frontier levels are that calculation's too, where the lowest empty one is often a diffuse state, and the dipole is about the centre of mass.", "tests": "Of 464 species that were searched again with twice the starts, 13 came out over 14 kJ/mol lower with outer waters, which is 2.5 powers of ten in a constant, and 13 as much higher. The largest fall was 25 kJ/mol. Of 925 searches of outer waters on ions that had several, 1 ended over 25 kJ/mol above their middle one, or the lower of two. Such a stray is left out, but wouldn't be noticed in a complex with a ligand, which nearly always has only one. In 189 reactions with no outer waters, ωB97M-V/def2-QZVPPD was 2.9 kJ/mol from the main method on average (4.2% of their free energies' mean size). In 189 reactions with no outer waters, ωB97M-V by Psi4 was 0.9 kJ/mol from the main method on average (1.3% of their free energies' mean size).", "runs": "The runs below include those on rival forms, whose warnings needn't apply to the forms that are used."}, "results": [{"model": "with 12 outer waters", "equation": "[MoOF₅(OH)]²⁻ + e⁻ ⇌ [MoOF₅(OH)]³⁻", "known_error": "Against 76 potentials that were measured, or follow from measured constants, ωB97M-V's values with 12 outer waters were 0.20 V off on average (34% of their mean size), with a mean error of +0.12. The other methods' average misses were: PBE0-D3(BJ) 0.19, r²SCAN-D4 0.31, CCSD(T) 0.08 (on 12). Between like-charged cases that differ only in the ion or the ligand, the 104 changes were off by 35% of their measured mean size, and 96% of the 83 of 0.2 V or more had the right sign. Within one oxidation state, the 46 changes were off by 14% of their measured mean size, and 100% of the 35 of 0.2 V or more had the right sign. The check of ωB97M-V, whose marks were 0.3 V, 50% and 85%, was passed. Too few have this case's charges or this ion or this ligand to give an error for those.", "scatter": "Independent searches of one solute's outer waters scatter by about 6 kJ/mol, which here is a standard deviation of about 0.07 in the value.", "standard potential against the hydrogen electrode, in V": {"ωB97M-V": -0.32, "PBE0-D3(BJ)": -0.38, "r²SCAN-D4": -0.71}, "agreement": "The 3 methods agree in sign, and span 0.39, or 122% of ωB97M-V's value. They share the structures and the model of the water, whose errors aren't in that spread."}, {"model": "with no outer waters", "equation": "[MoOF₅(OH)]²⁻ + e⁻ ⇌ [MoOF₅(OH)]³⁻", "known_error": "Against 76 potentials that were measured, or follow from measured constants, ωB97M-V's values with no outer waters were 0.47 V off on average (83% of their mean size), with a mean error of +0.43. The other methods' average misses were: PBE0-D3(BJ) 0.36, r²SCAN-D4 0.27, LC-ωPBE-D3(BJ) 0.44, CCSD(T) 0.29 (on 12). Between like-charged cases that differ only in the ion or the ligand, the 104 changes were off by 29% of their measured mean size, and 99% of the 83 of 0.2 V or more had the right sign. Within one oxidation state, the 46 changes were off by 18% of their measured mean size, and 100% of the 35 of 0.2 V or more had the right sign. The check of ωB97M-V, whose marks were 0.3 V, 50% and 85%, was missed. Too few have this case's charges or this ion or this ligand to give an error for those.", "standard potential against the hydrogen electrode, in V": {"ωB97M-V": -0.82, "PBE0-D3(BJ)": -1.15, "r²SCAN-D4": -1.49, "LC-ωPBE-D3(BJ)": -0.93}, "agreement": "The 4 methods agree in sign, and span 0.67, or 82% of ωB97M-V's value. They share the structures and the model of the water, whose errors aren't in that spread.", "in_another_continuum": {"ωB97M-V in C-PCM": -1.1}}], "free_energy's_parts_kJ_per_mol, with H₂ as the reductant": {"ωB97M-V energy in a vacuum": 2254.7, "ωB97M-V SMD solvation": -1038.3, "the protons' cited hydration": -1112.5, "B3LYP-D4 nuclear motion, with spin and symmetry": -25.0, "total with no outer waters": 78.8, "ωB97M-V change to the model with outer waters": -48.0, "total with 12 outer waters": 30.9}, "second_search": {"about": "The species were searched again, with twice the starts and other random numbers, and their outer waters once more. The record's other values are the first search's.", "equation": "[MoOF₅(OH)]²⁻ + e⁻ ⇌ [MoOF₅(OH)]³⁻", "ωB97M-V's standard potential against the hydrogen electrode, in V": {"with 12 outer waters": -0.31, "with no outer waters": -0.82}, "ωB97M-V_free_energy_above_the_first_search's_form_with_no_outer_waters_kJ_per_mol": {"[MoOF₅(OH)]²⁻": 0.0, "[MoOF₅(OH)]³⁻": 0.2}}, "species": [{"species": "[MoOF₅(OH)]²⁻", "spin": "singlet", "coordination_number": 7, "shape": "pentagonal bipyramidal", "opposite_each_other": ["F and O"], "bonds_to_the_centre": [{"donor": "F", "B3LYP-D4_lengths_Å": [1.975, 1.979, 1.988, 2.008, 2.025], "ωB97M-V_bond_orders": [0.54, 0.54, 0.53, 0.5, 0.41]}, {"donor": "O", "B3LYP-D4_lengths_Å": [1.695], "ωB97M-V_bond_orders": [1.84]}, {"donor": "OH", "B3LYP-D4_lengths_Å": [1.988], "ωB97M-V_bond_orders": [0.73]}], "ωB97M-V_charges_e": {"Mo": 2.12, "F, on average": -0.62, "O": -0.55, "OH": -0.47}, "most_positive_proton": {"on": "O", "ωB97M-V_charge_e": 0.383, "B3LYP-D4_bond_length_Å": 0.971}, "ωB97M-V_levels_eV": {"highest filled": -10.631, "lowest empty": -0.024}, "ωB97M-V_dipole_D": 3.26, "ωB97M-V_SMD_solvation_energy_kJ_per_mol": -850.5, "B3LYP-D4_zero_point_energy_kJ_per_mol": 70.9, "symmetry_number": 1, "searched": {"relaxations by the learned potential": 528, "constitutions ranked by DFT": 10, "forms that DFT began to relax": 11}, "B3LYP-D4_harmonic_wavenumbers_cm⁻¹": "105 126 165 194 291 294 312 318 329 348 367 413 441 473 473 498 506 565 927 954 3755", "B3LYP-D4_atoms_Å": "Mo 0.000 0.000 0.000; F -0.517 1.824 0.713; F -0.471 0.706 -1.820; F -0.762 -0.645 1.719; F -1.954 -0.174 -0.255; F 1.448 -0.048 1.342; O 0.278 -1.571 -0.572; O 1.616 0.870 -0.763; H 1.375 1.181 -1.651", "its_clusters_with_outer_waters": [{"hydrogen_bonds_given_to_the_outer_waters": 1, "hydrogen_bonds_taken_from_them": 7, "ωB97M-V_charge_on_them_e": -0.29, "B3LYP-D4_bonds_to_the_centre_Å": {"F": [1.96, 1.983, 1.989, 1.996, 2.003], "O": [1.703], "OH": [1.977]}, "ωB97M-V_chemical_potential_less_that_with_no_outer_waters_kJ_per_mol": 1.6}, {"hydrogen_bonds_given_to_the_outer_waters": 1, "hydrogen_bonds_taken_from_them": 8, "ωB97M-V_charge_on_them_e": -0.39, "B3LYP-D4_bonds_to_the_centre_Å": {"F": [1.95, 1.988, 1.989, 2.012, 2.071], "O": [1.678], "OH": [1.98]}, "ωB97M-V_chemical_potential_less_that_with_no_outer_waters_kJ_per_mol": -17.8}, {"hydrogen_bonds_given_to_the_outer_waters": 0, "hydrogen_bonds_taken_from_them": 8, "ωB97M-V_charge_on_them_e": -0.44, "B3LYP-D4_bonds_to_the_centre_Å": {"F": [1.966, 1.972, 1.978, 1.982, 2.111], "O": [1.674], "OH": [1.998]}, "ωB97M-V_chemical_potential_less_that_with_no_outer_waters_kJ_per_mol": -22.5}, {"hydrogen_bonds_given_to_the_outer_waters": 0, "hydrogen_bonds_taken_from_them": 6, "ωB97M-V_charge_on_them_e": -0.31, "B3LYP-D4_bonds_to_the_centre_Å": {"F": [1.951, 1.985, 1.999, 2.002, 2.007], "O": [1.69], "OH": [1.999]}, "ωB97M-V_chemical_potential_less_that_with_no_outer_waters_kJ_per_mol": -16.1}], "the_first_cluster's_B3LYP-D4_atoms_Å": "Mo 0.000 0.000 0.000; F -0.095 1.646 1.124; F -0.632 1.122 -1.516; F -0.588 -0.923 1.678; F -1.956 0.096 0.070; F 1.601 -0.464 1.075; O -0.026 -1.461 -0.876; O 1.600 0.754 -0.884; H 1.428 1.212 -1.744; O 3.734 -0.814 -1.622; H 2.917 -0.337 -1.333; H 4.388 -0.589 -0.918; O 5.283 -0.117 0.590; H 4.812 -0.810 1.107; H 4.718 0.686 0.680; O 1.708 1.909 -3.412; H 1.199 1.313 -4.005; H 2.644 1.634 -3.549; O 3.494 2.023 0.619; H 3.794 2.772 0.083; H 2.780 1.594 0.082; O 3.526 -3.450 -0.712; H 2.584 -3.726 -0.690; H 3.529 -2.565 -1.142; O 3.677 -2.122 1.743; H 2.880 -1.569 1.614; H 3.677 -2.698 0.944; O 0.322 0.021 -4.951; H 0.540 -0.094 -5.888; H 0.662 -0.789 -4.491; O 4.285 0.865 -3.713; H 4.172 0.228 -2.962; H 5.005 1.452 -3.439; O 0.820 -4.108 -0.419; H 0.399 -3.271 -0.701; H 0.375 -4.805 -0.923; O -2.144 0.252 -3.636; H -1.377 0.156 -4.240; H -1.724 0.549 -2.804; O 1.200 -2.063 -3.434; H 0.815 -1.867 -2.559; H 0.827 -2.924 -3.675; O 0.219 -3.474 2.296; H 0.439 -3.826 1.411; H -0.046 -2.548 2.115"}, {"species": "[MoOF₅(OH)]³⁻", "spin": "doublet", "spins_tried": ["doublet"], "ωB97M-V_⟨S²⟩": 0.754, "coordination_number": 7, "shape": "pentagonal bipyramidal", "opposite_each_other": ["F and O"], "bonds_to_the_centre": [{"donor": "F", "B3LYP-D4_lengths_Å": [1.997, 2.025, 2.044, 2.116, 2.14], "ωB97M-V_bond_orders": [0.52, 0.48, 0.46, 0.39, 0.3]}, {"donor": "O", "B3LYP-D4_lengths_Å": [1.793], "ωB97M-V_bond_orders": [1.48]}, {"donor": "OH", "B3LYP-D4_lengths_Å": [2.006], "ωB97M-V_bond_orders": [0.68]}], "ωB97M-V_charges_e": {"Mo": 1.93, "F, on average": -0.7, "O": -0.91, "OH": -0.54}, "ωB97M-V_spin_on_the_centre": 0.81, "most_positive_proton": {"on": "O", "ωB97M-V_charge_e": 0.37, "B3LYP-D4_bond_length_Å": 0.971}, "ωB97M-V_levels_eV": {"highest filled": -6.736, "lowest empty": 0.987}, "ωB97M-V_dipole_D": 1.89, "ωB97M-V_SMD_solvation_energy_kJ_per_mol": -1888.8, "B3LYP-D4_zero_point_energy_kJ_per_mol": 65.9, "symmetry_number": 1, "searched": {"relaxations by the learned potential": 352, "constitutions ranked by DFT": 6, "forms that DFT began to relax": 14}, "B3LYP-D4_harmonic_wavenumbers_cm⁻¹": "75 110 170 186 256 259 274 287 302 319 324 335 384 412 428 470 494 513 800 879 3737", "B3LYP-D4_atoms_Å": "Mo 0.000 0.000 0.000; F 0.622 -1.250 1.622; F -0.235 1.303 1.495; F 1.806 0.864 0.302; F 1.332 -0.922 -1.247; F -2.042 -0.006 0.555; O -0.465 1.150 -1.294; O -0.854 -1.681 -0.685; H -1.748 -1.648 -0.308", "its_clusters_with_outer_waters": [{"hydrogen_bonds_given_to_the_outer_waters": 0, "hydrogen_bonds_taken_from_them": 11, "ωB97M-V_charge_on_them_e": -0.75, "B3LYP-D4_bonds_to_the_centre_Å": {"F": [1.972, 2.007, 2.033, 2.098, 2.124], "O": [1.802], "OH": [2.011]}, "ωB97M-V_chemical_potential_less_that_with_no_outer_waters_kJ_per_mol": -68.7}], "the_first_cluster's_B3LYP-D4_atoms_Å": "Mo 0.000 0.000 0.000; F 0.452 -1.615 1.260; F -0.633 0.739 1.716; F 1.603 0.930 0.835; F 1.629 -0.565 -1.027; F -2.105 -0.261 0.116; O -0.355 1.492 -0.946; O -0.552 -1.361 -1.373; H -1.514 -1.466 -1.305; O -0.089 -0.646 -3.994; H 0.785 -0.201 -3.935; H -0.242 -0.959 -3.068; O -3.311 -2.525 0.895; H -2.880 -1.681 0.621; H -3.795 -2.821 0.109; O 0.194 -3.970 -1.230; H -0.194 -4.140 -0.342; H -0.012 -3.010 -1.362; O -1.691 1.557 -3.329; H -1.193 0.808 -3.728; H -1.261 1.638 -2.443; O 1.591 3.607 1.151; H 0.724 3.852 0.762; H 1.653 2.640 0.977; O -0.892 -3.879 1.363; H -1.801 -3.538 1.204; H -0.354 -3.048 1.399; O 2.375 0.585 -3.333; H 2.209 0.110 -2.489; H 2.137 1.511 -3.098; O 2.923 -3.966 -0.952; H 1.938 -3.995 -1.051; H 3.221 -4.851 -1.207; O -3.800 0.336 -1.938; H -3.158 0.769 -2.544; H -3.245 0.124 -1.157; O -1.019 3.904 0.086; H -0.878 3.013 -0.321; H -1.103 4.506 -0.668; O 1.442 2.996 -2.281; H 0.795 2.462 -1.746; H 2.049 3.366 -1.622; O 0.269 2.616 3.494; H 0.800 3.128 2.850; H -0.078 1.889 2.936"}], "run_times": ["a search by a learned potential (OrbMol-v2, with a cheap continuum), with single points by B3LYP-D4 in C-PCM water in PySCF, 2 runs (3 to 12 atoms): 18 to 98 s each on 8 vCPUs (AMD EPYC).", "relaxation of the likeliest forms by B3LYP-D4 in C-PCM water, in PySCF, 8 runs (9 to 12 atoms): 96 to 394 s each on 8 vCPUs (AMD EPYC, Intel Xeon).", "a search by a learned potential (OrbMol-v2, with a cheap continuum), with single points and forces by B3LYP-D4 in C-PCM water in PySCF, 2 runs (12 atoms): 142 to 143 s each on 8 vCPUs (AMD EPYC).", "a search by a learned potential (OrbMol-v2, with a cheap continuum and a closed-shell stand-in for the centre), with single points and forces by B3LYP-D4 in C-PCM water in PySCF, 2 runs (12 atoms): 136 to 146 s each on 8 vCPUs (AMD EPYC).", "relaxation of the likeliest forms by B3LYP-D4 in C-PCM water, in PySCF (3 atoms): 17 s on 4 vCPUs (AMD EPYC).", "vibrations by B3LYP-D4 in C-PCM water, in PySCF, 4 runs (2 to 9 atoms): 5 to 291 s each on 4 vCPUs (AMD EPYC, Intel Xeon).", "def2-TZVPD single points in PySCF, in four functionals in SMD water, and in ωB97M-V also in C-PCM and a vacuum, 9 runs (2 to 12 atoms): 5 to 518 s each on 4 vCPUs (AMD EPYC, Intel Xeon).", "a search of outer waters by a learned potential (OrbMol-v2, with a cheap continuum), 7 runs (45 atoms): 498 to 932 s each on 32 vCPUs (AMD EPYC, Intel Xeon).", "relaxation with outer waters by B3LYP-D4 in C-PCM water, in PySCF, 14 runs (45 atoms): 496 to 2,518 s each on 16 vCPUs (AMD EPYC, Intel Xeon).", "a search of outer waters by a learned potential (OrbMol-v2, with a cheap continuum), with a closed-shell stand-in for the centre, 7 runs (45 atoms): 566 to 1,315 s each on 32 vCPUs (AMD EPYC, Intel Xeon).", "vibrations with outer waters by B3LYP-D4 in C-PCM water, in PySCF, 14 runs (45 atoms): 1,027 to 2,372 s each on 32 vCPUs (AMD EPYC, Intel Xeon).", "def2-TZVPD single points in PySCF, in three functionals in SMD water, 7 runs (45 atoms): 676 to 1,263 s each on 16 vCPUs (AMD EPYC, Intel Xeon).", "vibrations by B3LYP-D4 in C-PCM water, in PySCF, 2 runs (9 atoms): 106 to 156 s each on 16 vCPUs (AMD EPYC).", "a search by a learned potential (OrbMol-v2, with a cheap continuum), with single points and forces by B3LYP-D4 in C-PCM water in PySCF, 2 runs (12 atoms): 143 to 157 s each on 16 vCPUs (AMD EPYC, Intel Xeon).", "a search by a learned potential (OrbMol-v2, with a cheap continuum and a closed-shell stand-in for the centre), with single points and forces by B3LYP-D4 in C-PCM water in PySCF, 2 runs (12 atoms): 108 to 148 s each on 16 vCPUs (AMD EPYC, Intel Xeon).", "relaxation by B3LYP-D4 in C-PCM water, in PySCF (2 atoms): 17 s on 4 vCPUs (AMD EPYC)."]}